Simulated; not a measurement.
{"formula": "K2PbBe2F8", "space_group": "R-3m", "property": "Seebeck coefficient against doping and temperature", "of": {"carriers": "electrons"}, "method": {"name": "Boltzmann equation at a constant relaxation time, on HSE06's bands with spin–orbit coupling, as our own script fitted them to its levels and r²SCAN's", "program": "The DFT code and BoltzTraP2 26.3.1", "known_error": "In our only tests with gaps over 1 eV in r²SCAN, on three oxides and TiCoSb, whose gaps reach 2.2 eV, it fell short of all 14 measured coefficients, typically by a third."}, "notes": ["BoltzTraP2 interpolated the bands from 102 k-points that symmetry leaves distinct, and misses further points near the edges by about 1 meV.", "Each mass is that of one parabolic band with as many electrons and the same conductivity or Seebeck coefficient.", "The values without an axis are for grains of all orientations side by side.", "While one sign of carrier conducts, the coefficient depends on how the relaxation time changes with energy, and not on its length. The second set of values has scattering in proportion to the density of states, which in doped crystals missed measurements by more, nearly always falling short, and sometimes had the wrong sign.", "The highest power factor is sought among the dopings of 10¹⁷ to 10²¹ per cm³ that give the coefficient the carriers' own sign, and leave the Fermi level within 0.5 eV of the gap.", "Doping only moves the Fermi level in the static crystal's bands, which is crude at 10²¹ per cm³. Phonon drag and polarons are left out, and whether the crystal can be so doped or so heated isn't calculated.", "The remaining notes are on the crystal's structure and ground state.", "Without spin–orbit coupling, the gap in r²SCAN of a halide of Tl or Pb is typically about 10% too narrow.", "With spin–orbit coupling a gap in r²SCAN is usually too narrow, so it needn't be nearer the real one than the gap without."], "values": {"net_doping_per_cm3": [1e+18, 1e+19, 1e+20, 1e+21], "seebeck_coefficient_microvolt_per_K": {"300 K": [-713, -515, -318, -133], "600 K": [-769, -570, -372, -171], "900 K": [-785, -587, -388, -184]}, "seebeck_coefficient_with_scattering_by_density_of_states_microvolt_per_K": {"300 K": [-649, -450, -255, -74], "600 K": [-729, -531, -332, -136], "900 K": [-761, -562, -364, -163]}, "seebeck_coefficient_by_axis_microvolt_per_K": {"a": {"300 K": [-716, -517, -321, -136], "600 K": [-772, -574, -375, -175], "900 K": [-788, -590, -391, -187]}, "c": {"300 K": [-706, -508, -311, -122], "600 K": [-758, -559, -360, -158], "900 K": [-775, -576, -377, -173]}}, "conductivity_over_relaxation_time_1e18_per_ohm_m_s": {"300 K": [0.0071, 0.071, 0.69, 5.7], "600 K": [0.0039, 0.039, 0.38, 3.3], "900 K": [0.0026, 0.026, 0.25, 2.3]}, "conductivity_over_relaxation_time_by_axis_1e18_per_ohm_m_s": {"a": {"300 K": [0.008, 0.08, 0.79, 6.5], "600 K": [0.0045, 0.045, 0.45, 3.9], "900 K": [0.003, 0.03, 0.3, 2.7]}, "c": {"300 K": [0.0052, 0.052, 0.51, 4.0], "600 K": [0.0026, 0.026, 0.26, 2.2], "900 K": [0.0017, 0.017, 0.16, 1.4]}}, "fermi_level_above_the_conduction_band_bottom_eV": {"300 K": [-0.16, -0.1, -0.04, 0.04], "600 K": [-0.38, -0.26, -0.14, -0.01], "900 K": [-0.61, -0.43, -0.25, -0.07]}, "conductivity_mass_in_electron_masses": {"300 K": [4.0, 4.0, 4.1, 5.0], "600 K": [7.2, 7.2, 7.3, 8.4], "900 K": [11, 11, 11, 12]}, "seebeck_mass_in_electron_masses": {"300 K": [5.5, 5.5, 5.5, 5.1], "600 K": [4.2, 4.2, 4.2, 3.7], "900 K": [3.2, 3.2, 3.2, 2.8]}, "highest_power_factor_over_relaxation_time_1e10_W_per_m_K2_s": {"300 K": 11, "600 K": 10, "900 K": 7.8}, "doping_at_that_power_factor_per_cm3": {"300 K": 5e+20, "600 K": 7e+20, "900 K": 8e+20}, "seebeck_coefficient_at_that_power_factor_microvolt_per_K": {"300 K": -180, "600 K": -198, "900 K": -202}, "gap_of_these_bands_eV": 6.45}, "structure": {"cell": {"a": 5.401, "c": 20.465}, "sites": [["K", "6c", 0, 0, 0.2025], ["Pb", "3a", 0, 0, 0], ["Be", "6c", 0, 0, 0.403], ["F", "6c", 0, 0, 0.3279], ["F", "18h", 0.1566, 0.8434, 0.5717]], "relaxed_in": "r²SCAN", "starting_structure": "a measured one from the Crystallography Open Database"}, "ground_state": {"method": "r²SCAN", "program": "dft", "energy_above_hull_meV_per_atom": 0, "magnetic_order": "none"}, "notes_on_the_results": {"notes": ["The bands are r²SCAN's, corrected by a fit to HSE06's own levels at 43 k-points. Near the edges the fit misses a point that is left out of it by about 1 meV, on average.", "The bands have a gap of 6.45 eV, against a gap of 5.47 eV in r²SCAN with spin–orbit coupling.", "Within 0.3 eV of their bottom, the conduction bands have minima at the zone-boundary point k = (0.5, 0, 0.5) (3 valleys). Here k is in the reciprocal axes of the conventional cell. Valleys with a barrier of under 15 meV between them count as one."]}, "run_times": {"this_property": ["r²SCAN+SOC single point with band energies, 4 runs (13 atoms, 108 k-points): from 6 s (bands at 5 k-points) to 21 s (bands at 103 k-points) on 16 vCPUs (AMD EPYC), summing to 45 s.", "Gaussian-process model of a hybrid's correction to the bands, 3 runs: 1 to 2 s each on 4 vCPUs (AMD EPYC), summing to 5 s.", "HSE06+SOC single point with band energies, 2 runs (13 atoms, 25 k-points, light settings): 80 s (bands at 17 k-points) and 83 s (bands at 21 k-points) on 16 vCPUs (AMD EPYC).", "BoltzTraP2, band interpolation and Boltzmann transport (13 atoms, 2 bands, 102 irreducible k-points): 3 s on 4 vCPUs (AMD EPYC).", "BoltzTraP2, band interpolation and search for valleys (13 atoms, 2 bands, 102 irreducible k-points): 2 s on 4 vCPUs (AMD EPYC).", "Together these used 56 vCPU-minutes."]}}